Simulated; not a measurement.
{"formula": "TbNiGa2", "space_group": "Cmcm", "property": "shifts of the vibrations at Γ with pressure", "method": {"name": "harmonic modes at Γ, from force constants by perturbation theory in r²SCAN, in cells with 2% less and more volume, with the shape and atoms relaxed", "program": "Our DFT code, with our own scripts for the modes and their slopes", "known_error": "In our only test on a metal, Sb, the slope was nearly twice the measured one, while in 14 insulators without moments, half of 62 measured slopes, all under 10 cm⁻¹ per GPa, were met within 0.4."}, "notes": ["A Grüneisen parameter is −d ln ν/d ln V, and a slope is that times the frequency over the bulk modulus, both at zero pressure and 0 K.", "In our tests, two codes' Grüneisen parameters differed by up to 0.15 for lines above 170 cm⁻¹, and mostly by up to 0.4 for those from 90 to 150, and none under 90 was compared. For a line near 90 cm⁻¹ that pressure softens fast, they were −5.9 and −4.4.", "In our tests on 20 non-magnetic metals in r²SCAN, 1.5 times the k-points along each axis changed the highest line's Grüneisen parameter by 3% or less in 18, and by 10 and 14% in the other two.", "The k-points can move a metal's low modes far: in our tests a denser mesh raised one by half in one metal, and made a large imaginary one real in another.", "Our tests of these vibrations against measurement had no crystal with a partly filled 4f shell in the core.", "The remaining notes are on the crystal's structure and ground state.", "A real form can lie above another if it is made at high pressure or temperature. DFT can also misrank two forms, as r²SCAN puts rutile above anatase, and hcp Co above bcc.", "Tb is calculated as trivalent, with its 4f electrons held in the core, so their moment and levels are left out. Its PAW file is pslibrary's, regenerated with an added f projector that was set by agreement with VASP."], "caution": "Some of these results are doubtful; see the notes after them.", "structure": {"cell": {"a": 4.066, "b": 10.2, "c": 6.625}, "sites": [["Tb", "4c", 0, 0.0682, 0.25], ["Ni", "4c", 0, 0.7879, 0.25], ["Ga", "8f", 0, 0.3502, 0.055]], "relaxed_in": "r²SCAN", "starting_structure": "a calculated one from the Materials Project"}, "values": {"highest_mode_slope_cm-1_per_GPa": 2.9, "highest_mode_gruneisen_parameter": 1.21, "least_gruneisen_parameter_of_modes_from_50_cm-1": 0.4, "modes": [{"frequency_cm-1": 85, "symmetry": "B1g", "allowed_in": "Raman", "gruneisen_parameter": 2.3, "slope_cm-1_per_GPa": 2.0, "kinetic_energy_and_motion": "Tb 74%, Ga 21%"}, {"frequency_cm-1": 88, "symmetry": "Ag", "allowed_in": "Raman", "gruneisen_parameter": 0.4, "slope_cm-1_per_GPa": 0.4, "kinetic_energy_and_motion": "Tb 72%, Ga 26%"}, {"frequency_cm-1": 103, "symmetry": "B1u", "allowed_in": "infrared", "gruneisen_parameter": 2.1, "slope_cm-1_per_GPa": 2.2, "kinetic_energy_and_motion": "Ga 64%, Tb 24%"}, {"frequency_cm-1": 107, "symmetry": "B3g", "allowed_in": "Raman", "gruneisen_parameter": 1.2, "slope_cm-1_per_GPa": 1.3, "kinetic_energy_and_motion": "Tb 69%, Ga 30%"}, {"frequency_cm-1": 118, "symmetry": "B3g", "allowed_in": "Raman", "gruneisen_parameter": 0.9, "slope_cm-1_per_GPa": 1.1, "kinetic_energy_and_motion": "Ga 82%, Ni 18%"}, {"frequency_cm-1": 131, "symmetry": "B3u", "allowed_in": "infrared", "gruneisen_parameter": 2.7, "slope_cm-1_per_GPa": 3.6, "kinetic_energy_and_motion": "Tb 55%, Ga 25%, Ni 20%"}, {"frequency_cm-1": 132, "symmetry": "B1g", "allowed_in": "Raman", "gruneisen_parameter": 1.6, "slope_cm-1_per_GPa": 2.1, "kinetic_energy_and_motion": "Ni 39%, Ga 38%, Tb 23%"}, {"frequency_cm-1": 140, "symmetry": "B1u", "allowed_in": "infrared", "gruneisen_parameter": 1.6, "slope_cm-1_per_GPa": 2.2, "kinetic_energy_and_motion": "Ga 58%, Tb 30%"}, {"frequency_cm-1": 141, "symmetry": "B2u", "allowed_in": "infrared", "gruneisen_parameter": 2.0, "slope_cm-1_per_GPa": 3.0, "kinetic_energy_and_motion": "Tb 54%, Ga 39%"}, {"frequency_cm-1": 149, "symmetry": "Au", "allowed_in": "neither Raman nor infrared", "gruneisen_parameter": 1.6, "slope_cm-1_per_GPa": 2.5, "kinetic_energy_and_motion": "Ga 100%"}, {"frequency_cm-1": 149, "symmetry": "Ag", "allowed_in": "Raman", "gruneisen_parameter": 1.4, "slope_cm-1_per_GPa": 2.1, "kinetic_energy_and_motion": "Ni 51%, Ga 43%"}, {"frequency_cm-1": 165, "symmetry": "B2g", "allowed_in": "Raman", "gruneisen_parameter": 1.0, "slope_cm-1_per_GPa": 1.7, "kinetic_energy_and_motion": "Ga 100%"}, {"frequency_cm-1": 169, "symmetry": "Ag", "allowed_in": "Raman", "gruneisen_parameter": 2.1, "slope_cm-1_per_GPa": 3.7, "kinetic_energy_and_motion": "Ga 46%, Ni 35%, Tb 19%"}, {"frequency_cm-1": 169, "symmetry": "B3g", "allowed_in": "Raman", "gruneisen_parameter": 1.5, "slope_cm-1_per_GPa": 2.7, "kinetic_energy_and_motion": "Ga 69%, Tb 31%"}, {"frequency_cm-1": 176, "symmetry": "B2u", "allowed_in": "infrared", "gruneisen_parameter": 1.94, "slope_cm-1_per_GPa": 3.5, "kinetic_energy_and_motion": "Ni 74%, Ga 25%"}, {"frequency_cm-1": 214, "symmetry": "B1u", "allowed_in": "infrared", "gruneisen_parameter": 1.07, "slope_cm-1_per_GPa": 2.4, "kinetic_energy_and_motion": "Ni 60%, Ga 39%"}, {"frequency_cm-1": 218, "symmetry": "B3g", "allowed_in": "Raman", "gruneisen_parameter": 0.94, "slope_cm-1_per_GPa": 2.1, "kinetic_energy_and_motion": "Ni 81%, Ga 18%"}, {"frequency_cm-1": 220, "symmetry": "B2u", "allowed_in": "infrared", "gruneisen_parameter": 1.31, "slope_cm-1_per_GPa": 3.0, "kinetic_energy_and_motion": "Ga 97%"}, {"frequency_cm-1": 224, "symmetry": "B3u", "allowed_in": "infrared", "gruneisen_parameter": 1.18, "slope_cm-1_per_GPa": 2.7, "kinetic_energy_and_motion": "Ni 64%, Ga 36%"}, {"frequency_cm-1": 231, "symmetry": "Ag", "allowed_in": "Raman", "gruneisen_parameter": 1.39, "slope_cm-1_per_GPa": 3.3, "kinetic_energy_and_motion": "Ga 85%"}, {"frequency_cm-1": 233, "symmetry": "B1g", "allowed_in": "Raman", "gruneisen_parameter": 1.21, "slope_cm-1_per_GPa": 2.9, "kinetic_energy_and_motion": "Ni 57%, Ga 41%"}], "bulk_modulus_GPa": 97, "percent_change_of_axes_for_1_percent_of_volume": {"a": 0.1, "b": 0.53, "c": 0.37}}, "ground_state": {"method": "r²SCAN", "program": "our DFT code", "energy_above_hull_meV_per_atom": 14, "magnetic_order_without_4f_moments": "none"}, "notes_on_the_results": {"notes": ["If it's really a metal, free electrons largely hide the infrared lines.", "A separate calculation of its harmonic spectrum, by frozen waves, found no imaginary mode at its own wavevectors.", "The remaining notes are on the crystal's structure and ground state.", "The crystal lies 14 meV per atom above another structure of this formula, one built by analogy with a form of SmNiGa₂, in space group Cmmm."]}, "run_times": {"this_property": ["Our DFT code, r²SCAN relaxation in a fixed cell, 6 runs (8 atoms, 640 k-points): from 16 s (1 step) to 34 s (4 steps) on 16 vCPUs (Intel Xeon), summing to 2.5 min.", "Our DFT code, r²SCAN DFPT Γ-point phonons with their ground state, 3 runs (8 atoms, 640 k-points): 6.7 to 14 min each on 16 vCPUs, summing to 34 min.", "Together these used 9.7 vCPU-hours."]}}